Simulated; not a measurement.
{"formula": "Ga2V4O9", "space_group": "C2/c", "property": "relaxed structure and formation energy", "method": {"name": "r²SCAN+U (U = 1 eV on V)", "program": "dft", "known_error": "On oxides and halides with a U in our tests, it missed measured formation enthalpies by 0.03 eV per atom and volumes by 1% on average. Its competing phases and elements may have used any of our builds. Put on one zero, their energies agreed within 0.13 meV per atom in nine of ten, but about one magnetic run in fifty ended in another state."}, "notes": ["A learned potential took the relaxation's first steps, and DFT finished it. No distortion of lower symmetry was looked for, except any that an order of spins or orbitals brings, so the crystal may be unstable against one.", "The hull is built from a list of measured and predicted phases of these elements, in the same method. Most of those were relaxed by a learned potential and then loosely by DFT, which in a few left the potential's cell as it was.", "The energies of the metals with a U, and of O₂, F₂ and Cl₂, each have a shift that is fitted to measured formation enthalpies.", "A label such as V1 counts that element's sites, in the structure's order.", "The formation energy is relative to α-Ga, V's fitted energy and O₂'s fitted energy.", "Our list of phases has no other structure of this formula, so none was compared.", "Its gap is called direct or indirect in the zone of the magnetic cell, which is twice as large as the crystal's primitive cell and folds its bands.", "In our tests on oxides, the gap in r²SCAN with a U missed measured ones by 0.5 eV on average, and was about as often too wide as too narrow.", "r²SCAN+U can choose the wrong magnetic order, or give one to a crystal that really has none.", "With a U, an order of the d orbitals can distort a crystal far more than it really does."], "caution": "Some of these results are doubtful; see the notes after them.", "values": {"formation_energy_eV_per_atom": -2.376, "energy_above_hull_meV_per_atom": 34, "band_gap_eV": 0.99, "gap_is_direct": false, "least_direct_gap_eV": 1.0, "density_g_per_cm3": 5.38, "volume_Å3_per_atom": 10.02, "magnetic_order": "antiferromagnetic", "kind_of_order_is_decided_in_this_method": true, "net_moment_μB_per_formula_unit": 0.0, "dimensions_of_bonding": 3, "is_polar": false, "nearest_neighbours_Å": {"Ga–O": 1.92, "V–O": 1.92}, "neighbours": {"Ga": "6 O at 1.92 to 2.09 Å [GaO₆ octahedron, angles 78 to 103°]", "V1 and V2": "6 O at 1.92 to 2.10 Å [VO₆ octahedron, angles 79 to 104°]", "O1 and O3": "2 V at 1.92 to 2.01 Å and 2 Ga at 2.05 to 2.09 Å", "O2, O4 and O5": "1 Ga at 1.92 to 1.95 Å and 3 V at 1.97 to 2.10 Å"}, "shortest_distances_of_other_pairs_Å": {"V–V": 2.78, "Ga–Ga": 2.82, "Ga–V": 2.94}, "lowest_mixture_of_other_formulas": [{"formula": "GaVO3", "space_group": "C2/c", "share_of_atoms": 0.667, "formation_energy_eV_per_atom": -2.356, "structure_is_from": "our own calculations"}, {"formula": "V2O3", "space_group": "C2/c", "share_of_atoms": 0.333, "formation_energy_eV_per_atom": -2.517, "structure_is_from": "the Materials Project"}], "energy_above_that_mixture_meV_per_atom": 34}, "structure": {"cell": {"a": 8.75, "b": 5.021, "c": 13.68, "beta": 90.66}, "sites": [["Ga", "8f", 0.0005, 0.0048, 0.1468], ["V", "8f", 0.1652, 0.4918, 0.8135], ["V", "8f", 0.1646, 0.4995, 0.517], ["O", "4e", 0, 0.3004, 0.25], ["O", "8f", 0.0105, 0.3384, 0.9156], ["O", "8f", 0.1514, 0.1473, 0.7529], ["O", "8f", 0.1656, 0.2014, 0.4157], ["O", "8f", 0.179, 0.1506, 0.0842]], "relaxed_in": "r²SCAN+U (U = 1 eV on V)", "before_relaxation": {"source": "a calculated one from the Alexandria database", "space_group": "P-3c1", "cell": {"a": 5.119, "c": 13.934}, "sites": [["Ga", "4c", 0, 0, 0.1471], ["V", "4d", "1/3", "2/3", 0.0178], ["V", "4d", "1/3", "2/3", 0.3129], ["O", "6f", 0.2993, 0, 0.25], ["O", "12g", 0.0301, 0.3598, 0.9156]]}}, "notes_on_the_results": {"notes": ["The crystal's relaxation began in space group P-3c1 with 30 atoms in the primitive cell, and didn't keep that symmetry.", "Through its 6 O, Ga shares a face with 1 Ga, edges with 3 V, and corners with 9 V. Through its 6 O, V1 shares a face with 1 V, edges with 3 Ga, and corners with 3 Ga and 6 V (V–O–V 116 to 132°). Through its 6 O, V2 shares a face with 1 V, edges with 3 V, and corners with 6 Ga and 3 V (V–O–V 131 to 132°).", "Against the structure on which the magnetic orders were first compared, the lowest one's relaxation shifts atoms by up to 0.05 Å.", "Occupations of the d shells' natural orbitals, out of 1 for each spin, with U = 1 eV on V: V2, majority 0.97 × 2, 0.25, 0.24, 0.17 and minority 0.22, 0.21, 0.11, 0.08, 0.07; V1, majority 0.98, 0.96, 0.27, 0.23, 0.16 and minority 0.22, 0.20, 0.10, 0.07 × 2.", "The electrons with a U may settle in several states, and this is the lowest that a search found in this cell. The orbitals with a U have less symmetry than the starting structure, and the atoms were free to follow."]}, "run_times": {"relaxation_and_ground_state": ["The learned potential PET-OMat, first guess at the structure, which DFT may not use (30 atoms): 15 s on 4 vCPUs (AMD EPYC).", "r²SCAN+U single point, 3 runs (30 atoms): from 12 s to 22 s (both of those: 36 k-points, spin-polarised) on 4 vCPUs (AMD EPYC), summing to 47 s.", "r²SCAN+U single point, 60 runs (spin-polarised): from 9 s (30 atoms, 72 k-points, light settings) to 60 s (60 atoms, 72 k-points) on 16 vCPUs (AMD EPYC), summing to 16 min.", "r²SCAN+U search for the lowest filling of the orbitals, 2 runs (30 atoms, 9 k-points, spin-polarised, light settings): 2.6 to 2.7 min each on 4 vCPUs (AMD EPYC).", "r²SCAN+U search for the lowest filling of the orbitals (60 atoms, 6 k-points, spin-polarised, light settings): 26 s on 16 vCPUs (AMD EPYC).", "r²SCAN+U relaxation, 3 runs (spin-polarised): from 18 s (30 atoms, 72 k-points, 6 steps) to 86 s (60 atoms, 36 k-points, 11 steps) on 16 vCPUs (AMD EPYC), summing to 2.9 min.", "r²SCAN+U single point with band energies, 2 runs (60 atoms, 72 k-points, spin-polarised): 59 s (bands at 27 k-points) and 1.7 min (bands at 82 k-points) on 16 vCPUs (AMD EPYC).", "Together these used 6.3 vCPU-hours."]}}